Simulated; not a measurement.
{"formula": "TiMnGaC", "space_group": "P-3m1", "property": "Bader charges", "method": {"name": "r²SCAN, with Bader's analysis of the density", "program": "our DFT code", "known_error": "In our tests on over 100 crystals, our DFT code's and VASP's mean charges of an element differed by 0.01 e in the median, and by about 0.3 e at most, in perchlorates, where our DFT code's match a calculation with all the electrons."}, "notes": ["Sites are numbered by element in the order of the structure's list, and are given only where an element's atoms differ by 0.05 e or more.", "A Bader charge is not an oxidation state: in a salt it's usually smaller, and in an alloy it also counts how the atoms share the space.", "Our own script averages the atoms' charges, and gives any maximum of the density on a bond between two like atoms of a non-metal or metalloid to those atoms.", "Electrons between the atoms, as in an electride, count as an atom's unless the density has a maximum there.", "The remaining notes are on the crystal's structure and ground state.", "r²SCAN can give a metal moments that are too large, or that the real one lacks, and can choose the wrong order."], "caution": "The crystal's structure or ground state is in some doubt; see the notes after the results.", "values": {"mean_charges_e": {"Ti": 1.49, "Mn": 0.85, "Ga": -0.63, "C": -1.72}, "charges_of_unlike_sites_e": {"C1": -2.04, "C2": -1.4}, "mean_basin_volumes_Å3": {"Ti": 9.4, "Mn": 10.3, "Ga": 19.2, "C": 11.3}}, "structure": {"cell": {"a": 3.002, "c": 12.85}, "sites": [["Ti", "2d", "1/3", "2/3", 0.0902], ["Mn", "2d", "1/3", "2/3", 0.4203], ["Ga", "2d", "1/3", "2/3", 0.7399], ["C", "1a", 0, 0, 0], ["C", "1b", 0, 0, 0.5]], "relaxed_in": "r²SCAN", "starting_structure": "a calculated one from the Open Quantum Materials Database"}, "ground_state": {"method": "r²SCAN", "program": "our DFT code", "energy_above_hull_meV_per_atom": 105, "magnetic_order": "antiferromagnetic", "kind_of_order_is_decided_in_this_method": false}, "notes_on_the_results": {"notes": ["The remaining notes are on the crystal's structure and ground state.", "The magnetic order is undecided, since the lowest states are too close to rank with confidence."]}, "run_times": {"this_property": ["Our DFT code, r²SCAN single point with Bader charges (16 atoms, 512 k-points, spin-polarised): 15 s on 16 vCPUs (AMD EPYC)."]}}